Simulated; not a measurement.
{"formula": "Rb2Co(SO4)2·6H2O", "space_group": "P2_1/c", "property": "orbital make-up of the electronic states", "method": {"name": "r²SCAN+U (U = 2.3 eV on Co), with Löwdin's projections of the states", "program": "our DFT code", "known_error": "In our tests on eleven compounds of Cr to Ni, VASP's U, which acts on other orbitals than our DFT code's, gave the d states 1 to 9 points more of the valence edge, in one made the lowest empty state another band's, and moved the d states' centre up by up to 0.4 eV and the anion's p down by up to 0.6 in the five where those were compared, while another choice of orbitals often changes a share by 10 to 60% of itself."}, "notes": ["Our DFT code projects the states on free atoms' orbitals, made orthogonal by Löwdin's method, and our own script averages over energy, so counts and shares are approximate.", "A shell's centre is the mean energy of the middle 80% of its filled states, over all its element's atoms, and its marks are the means around their 10% and 90% points. Its count includes its share of the bonds, so a formally empty shell has one too.", "What a shell has below the lowest energy that is counted, as in the 2s bands of N, O and F, is left out, so its count can be short.", "Energies are from the valence-band top, and states are counted down to −12 eV, or −17 for Rb 4p. A shell may have gaps between its marks, so its centre is a mean and needn't be a level. Weight in a distant band can pull a mark far out, and the centre too.", "The U lowers the filled states of the shell that it acts on and raises the empty ones, so these figures depend on its size.", "The shares of the highest filled and the lowest empty state are means over any states that are degenerate with them. Those within 0.3 eV can differ, since a flatter band nearby can outweigh that state.", "The rest of the states lies in shells that aren't named, such as most elements' outer s, or in no orbital, as between the atoms. Most metals' empty p shells aren't projected on, so their neighbours' counts and shares take in part of that weight.", "These states are calculated without spin–orbit coupling, which would split Rb 4p.", "The remaining notes are on the crystal's structure and ground state.", "In our tests on oxides, the gap in r²SCAN with a U missed measured ones by 0.5 eV on average, and was about as often too wide as too narrow.", "r²SCAN+U can choose the wrong magnetic order, or give one to a crystal that really has none."], "caution": "The crystal's structure or ground state is in some doubt; see the notes after the results.", "values": {"filled_shells": {"Rb 4p": {"electrons_per_atom": 6.0, "centre_eV": -8.96, "lower_mark_eV": -9.1, "upper_mark_eV": -8.7}, "Co 3d": {"electrons_per_atom": 7.2, "centre_eV": -1.93, "lower_mark_eV": -5.0, "upper_mark_eV": -0.1}, "H 1s": {"electrons_per_atom": 0.4, "centre_eV": -7.6, "lower_mark_eV": -8.9, "upper_mark_eV": -4.8}, "S 3p": {"electrons_per_atom": 1.2, "centre_eV": -6.3, "lower_mark_eV": -7.7, "upper_mark_eV": -4.4}, "O 2p": {"electrons_per_atom": 5.0, "centre_eV": -3.71, "lower_mark_eV": -7.7, "upper_mark_eV": -0.9}}, "shares_within_0.3_eV_of_the_valence_band_top_percent": {"Co 3d": 88, "O 2p": 10, "the rest": 1}, "shares_within_0.3_eV_of_the_conduction_band_bottom_percent": {"Co 3d": 97, "O 2p": 2, "H 1s": 1, "the rest": 1}, "shares_of_the_highest_filled_state_percent": {"Co 3d": 84, "O 2p": 14, "the rest": 1}, "shares_of_the_lowest_empty_state_percent": {"Co 3d": 97, "O 2p": 2, "H 1s": 1, "the rest": 1}, "other_spins_edge_below_the_valence_band_top_eV": 0.32, "other_spins_edge_above_the_conduction_band_bottom_eV": 0.94, "top_and_bottom_have_opposite_spins": false}, "structure": {"cell": {"a": 6.246, "b": 12.376, "c": 9.16, "beta": 105.53}, "sites": [["Rb", "4e", 0.3434, 0.1531, 0.6322], ["Co", "2a", 0, 0, 0], ["H", "4e", 0.0175, 0.6881, 0.649], ["H", "4e", 0.078, 0.5979, 0.7738], ["H", "4e", 0.0859, 0.1256, 0.2473], ["H", "4e", 0.3169, 0.0912, 0.2194], ["H", "4e", 0.3256, 0.644, 0.5259], ["H", "4e", 0.3372, 0.5622, 0.3985], ["S", "4e", 0.2734, 0.6369, 0.0952], ["O", "4e", 0.0168, 0.1134, 0.8286], ["O", "4e", 0.0605, 0.6752, 0.121], ["O", "4e", 0.1631, 0.1123, 0.1691], ["O", "4e", 0.2306, 0.5722, 0.9549], ["O", "4e", 0.2982, 0.5681, 0.4951], ["O", "4e", 0.3935, 0.5683, 0.2247], ["O", "4e", 0.4157, 0.7312, 0.0856]], "relaxed_in": "r²SCAN+U (U = 2.3 eV on Co)", "starting_structure": "a measured one from the Crystallography Open Database"}, "ground_state": {"method": "r²SCAN+U", "program": "our DFT code", "energy_above_hull_meV_per_atom": 0, "magnetic_order": "ferromagnetic", "kind_of_order_is_decided_in_this_method": false}, "notes_on_the_results": {"notes": ["The highest energy at which Rb 4p holds most of the states is −8.71 eV, and the next band begins 0.35 eV above that.", "The remaining notes are on the crystal's structure and ground state.", "The magnetic order is undecided, since the lowest states are too close to rank with confidence.", "The electrons with a U may settle in several states, and this is the lowest that a search found in this cell."]}, "run_times": {"this_property": ["Our DFT code, r²SCAN+U single point with density of states (62 atoms, 36 k-points, 315-point k-mesh for the density of states, spin-polarised): 4.7 min on 16 vCPUs (AMD EPYC)."]}}